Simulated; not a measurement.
{"formula": "CaNi2F6", "space_group": "P-31m", "property": "electric field gradients and quadrupole couplings", "method": {"name": "r²SCAN+U (U = 2.4 eV on Ni)", "program": "our DFT code", "known_error": "In our tests on 74 crystals, none a known magnet or with a U, 83 quadrupole couplings lay typically 10% from the measured ones, but small ones can be far off, and in four salts with nearly degenerate d orbitals Fe's Mössbauer splittings were mostly 1.6 to 3 times too large."}, "notes": ["The gradients are for atoms at rest. Vzz is the tensor's principal value of largest size. A coupling is the size of eQVzz/h, for the isotope's tabulated quadrupole moment Q (Stone, IAEA, INDC(NDS)-0833, 2021).", "The gradient at Ni is less sure than the known error says. In our repeats of gradients over 0.3 × 10²¹ V/m² that passed our other checks, our DFT code's and VASP's sizes differed by over a quarter at 17 of 48 sites of Ni and 12 of 44 of Ir, against 4% of all others.", "The gradients are those of the magnetic state, whose order, uneven filling of the orbitals or slight distortion can give a site a gradient or an asymmetry that the structure's symmetry forbids. Where it makes a site's atoms differ, the largest is given. An NQR line leaves out the hyperfine field of that order, which would split it.", "The remaining notes are on the crystal's structure and ground state.", "In our tests on five chlorides and bromides, the gap in r²SCAN with a U was up to 1.5 eV too narrow. We have tested no fluoride, whose gap may be several eV too narrow.", "r²SCAN+U can choose the wrong magnetic order, or give one to a crystal that really has none."], "caution": "The crystal's structure or ground state is in some doubt; see the notes after the results.", "structure": {"cell": {"a": 5.188, "c": 4.902}, "sites": [["Ca", "1a", 0, 0, 0], ["Ni", "2d", "1/3", "2/3", 0.5], ["F", "6k", 0.3525, 0, 0.2765]], "relaxed_in": "r²SCAN+U (U = 2.4 eV on Ni)", "starting_structure": "a calculated one from the Alexandria database"}, "values": {"sites": {"Ca": {"Vzz_1e21_V_per_m2": -0.77, "asymmetry": 0.0, "Vzz_axis": "along c", "isotope": "43Ca", "quadrupole_coupling_size_MHz": 0.755, "highest_NQR_line_MHz": 0.162}, "Ni": {"Vzz_1e21_V_per_m2": 0.21, "asymmetry": 0.0, "isotope": "61Ni", "quadrupole_coupling_size_MHz": 0.809, "highest_NQR_line_MHz": 0.404}, "F": {"Vzz_1e21_V_per_m2": -6.72, "asymmetry": 0.15}}}, "ground_state": {"method": "r²SCAN+U", "program": "our DFT code", "energy_above_hull_meV_per_atom": 15, "magnetic_order": "ferromagnetic", "kind_of_order_is_decided_in_this_method": false}, "notes_on_the_results": {"notes": ["The remaining notes are on the crystal's structure and ground state.", "The magnetic order is undecided, since the lowest states are too close to rank with confidence.", "The gap depends on the order: in r²SCAN+U and on the same k-points, another state, with opposed spins and no net moment, has a gap that is 0.09 eV wider."]}, "run_times": {"this_property": ["Our DFT code, r²SCAN+U single point with electric field gradients (9 atoms, 392 k-points, spin-polarised): 26 s on 4 vCPUs (AMD EPYC)."]}}